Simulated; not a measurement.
{"formula": "Ba5SnBi2", "space_group": "Pnma", "property": "Mössbauer parameters", "of": {"nucleus": "119Sn"}, "method": {"name": "r²SCAN+rVV10", "program": "dft", "known_error": "In our tests its isomer shifts missed 27 measured ones by 0.12 mm/s on average, and its splittings were typically a quarter off, and too large for tin(II)."}, "notes": ["The parameters are for atoms at rest. Velocities are for the γ ray of 23.87 keV. The splitting has the sign of eQVzz, for the excited level's tabulated quadrupole moment Q of −132 mb (Stone, IAEA, INDC(NDS)-0833, 2021).", "The isomer shift is against CaSnO₃ or SnO₂, from the density at the nucleus by a straight line that is fitted to the measured shifts of 27 sites. How well it ranks similar crystals hasn't been tested.", "Spin–orbit coupling is left out, which can move the gradients at and beside Sn and Bi. In our tests it moved some heavy elements' by next to nothing, and Bi's in Bi₂Se₃ by over half.", "Where the asymmetry is near 1, the signs and Vzz's axis say little.", "The remaining notes are on the crystal's structure and ground state.", "Without spin–orbit coupling, the gap in r²SCAN+rVV10 of a compound of Pb, Bi or Po can be far wider than the real one, as it is in PbTe and Bi₂Te₃.", "With spin–orbit coupling a gap in r²SCAN+rVV10 is usually too narrow, so it needn't be nearer the real one than the gap without."], "caution": "The crystal's structure or ground state is in some doubt; see the notes after the results.", "values": {"sites": {"Sn": {"isomer_shift_mm_per_s": 1.96, "quadrupole_splitting_mm_per_s": -0.72, "Vzz_1e21_V_per_m2": 7.79, "asymmetry": 0.88, "Vzz_axis": "at 63° to its shortest bond (to Ba)"}}}, "structure": {"cell": {"a": 14.362, "b": 10.74, "c": 9.093}, "sites": [["Ba", "4c", 0.0015, 0.25, 0.0479], ["Ba", "4c", 0.2215, 0.25, 0.3196], ["Ba", "4c", 0.2969, 0.25, 0.8409], ["Ba", "8d", 0.0805, 0.0284, 0.6837], ["Sn", "4c", 0.4883, 0.25, 0.0598], ["Bi", "8d", 0.1688, 0.506, 0.0588]], "relaxed_in": "r²SCAN+rVV10", "starting_structure": "a guess, made by putting other elements into another crystal's structure, and relaxing or resizing it with learned potentials"}, "ground_state": {"method": "r²SCAN+rVV10", "program": "dft", "energy_above_hull_meV_per_atom": 9, "magnetic_order": "none"}, "notes_on_the_results": {"notes": ["By Löwdin's projections, Sn's valence shell holds 1.35 s and 3.24 p electrons, of which the p orbital along the axis of Vzz holds 1.06 electrons, and the two across it 1.09 each on average. These counts move charge from anions to cations, so they compare only between sites with like neighbours, and to about 0.03 electron. In our tests an imbalance of under 0.2 electron followed the gradient poorly. In a few test crystals an s electron was worth about +3.6 mm/s of shift, and a p electron −0.4.", "The remaining notes are on the crystal's structure and ground state.", "The ground state's band edges weren't searched for again with spin–orbit coupling, so its gap with that may be too wide."]}, "run_times": {"this_property": ["r²SCAN+rVV10 single point with electric field gradients (32 atoms, 36 k-points): 34 s on 16 vCPUs (AMD EPYC).", "r²SCAN+rVV10 single point (32 atoms, 36 k-points): 63 s on 16 vCPUs (AMD EPYC).", "Together these used 26 vCPU-minutes."]}}